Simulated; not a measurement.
{"material": "amorphous SiO₂/largely crystalline HfO₂ with an oxide layer of 50% Eu and 50% Rb", "family": "dipole layers between amorphous silica and largely crystalline hafnia", "design": {"dopant": "Eu", "codopant": "Rb", "share": 50}, "added_cations_1e14_per_cm2": {"Eu": 3.63, "Rb": 3.63}, "method": "Learned potentials made this structure. NEP89 quenched the two films, and PET-MAD relaxed them, and then, with every mass set to 25 u, melted the middle of the stack at 5000 K, held it at 3200 K for 4.5 ps, cooled it to 1400 K in 9 ps and then to 100 K, and relaxed it. r²SCAN in VASP at 420 eV (PAW, Γ point, dipole correction) then relaxed it for up to 12 steps, towards 0.12 eV/Å. Atoms tagged 0 stayed where the potentials put them, and those tagged 2 moved as one body. A threshold shift is the vacuum step of a blank, which is the same stack with a layer of HfO₂, less this stack's. The learned potential is poor for open 4f shells, so it melted Y in place of Eu, and only the DFT relaxation tells the two apart. There Eu is trivalent, with its 4f electrons held in the core, so their levels are left out of the gap. Our DFT code has no PAW file of Eu, Gd or Yb with 4f in the core, so VASP calculated these cells. The undoped ones are our DFT code's.", "check_against_measurements": "This method missed its check: for six elements, differences between mean shifts were 0.32 V off, where 0.25 was allowed and predicting no change gives 0.44. That supports a large change's direction, and not its size. The other quantities are unchecked. No measured shift was compared for Eu. No measured shift was compared for Rb.", "limits": "There is no silicon channel, gate metal or fixed charge, and the layer was put at the interface by hand. The potentials have no explicit long-range electrostatics. PET-MAD's energies favour large dipoles more than r²SCAN's do, so it probably exaggerates differences between layers. The slab's free faces can set its gap. The melt's height is fixed by an assumed volume for each oxide, which the added thickness mostly repeats.", "note": "This is one small glass. Its step scatters from glass to glass by 0.6 to 1.2 V, depending on the layer, so only the mean of many is a prediction. A state's shares are of its weight inside VASP's PAW spheres, and another division would give other shares.", "zero_of_the_shifts": "The blank only adds HfO₂ to HfO₂, which should shift nothing, yet its vacuum step lies 0.26 ± 0.05 V from that of the stack with no layer, for an unknown cause. So the zero of these shifts is unsure by about that much, and those from the blank were mostly more negative than the measured ones.", "threshold_shift_of_all_cells_V": {"mean": -1.35, "standard_error": 0.097, "cells": 124, "mean_from_the_stack_with_no_layer": -1.085}, "r2SCAN": {"vacuum_step_hafnia_less_silica_eV": -0.296, "slab_gap_eV": 4.092, "highest_filled_state_shares": {"O": 0.92, "Si": 0.0, "Hf": 0.08, "Rb": 0.0, "Eu": 0.0}, "lowest_empty_state_shares": {"O": 0.35, "Si": 0.17, "Hf": 0.07, "Rb": 0.11, "Eu": 0.3}, "threshold_shift_V": -0.158, "largest_force_left_eV_per_angstrom": 0.146, "dopants": {"Eu": {"effective_coordination_number": 5.07, "oxygen_bond_angstrom": 2.289, "share_of_its_oxygens_on_Si": 0.53, "share_of_its_oxygens_on_Hf": 0.53}, "Rb": {"effective_coordination_number": 6.42, "oxygen_bond_angstrom": 3.036, "share_of_its_oxygens_on_Si": 0.58, "share_of_its_oxygens_on_Hf": 0.42}}, "Si_O_Si_bridges": 44, "oxygens_on_one_Si": 9, "O_O_bonds": 0}, "structure_from_the_learned_potentials": {"cell_angstrom": [10.5, 10.5, 30.0], "elements": "O O Si Si Si O O O Si O O Si O O Si O Si O Si Si O O O O O Si O Si O O O O Si O Si Si O O Si O O O O Si O O O O O O Si O O Si O O O O O O Si O Si O Si Si O O O Si Si O O O O O O O Hf O O Hf O Hf O Hf Hf O Hf O Hf Hf O O Hf O O O Hf O O O O O O Hf O O Hf O O Hf O O Hf O Hf O Hf O Hf Hf Hf O Hf O Hf O O O Hf O O O O O O O O O Hf O O Hf O O O Rb O Rb O Eu Eu Rb O O Eu O Rb Eu", "tags": "1110001110011001101110100001111000000010001001111010111100111110101110002211112111212211122112112221222112211121111121111221221112121211221111121111111111111111", "positions_angstrom": [[6.248, 10.272, 10.974], [9.281, 0.02, 11.384], [4.152, 7.492, 11.349], [5.177, 0.056, 7.09], [10.236, 8.836, 7.476], [8.065, 0.122, 8.789], [9.169, 7.34, 14.606], [9.604, 4.979, 15.798], [6.279, 2.654, 11.138], [1.141, 4.42, 7.87], [4.697, 5.555, 5.91], [2.713, 5.304, 12.914], [6.618, 2.065, 9.669], [2.021, 5.082, 5.505], [1.091, 3.98, 6.303], [1.206, 10.364, 10.682], [4.596, 8.886, 13.883], [6.965, 6.523, 7.053], [10.321, 9.488, 10.616], [4.869, 5.031, 9.729], [1.036, 6.438, 9.472], [5.476, 10.496, 8.653], [8.727, 6.623, 9.554], [4.266, 1.364, 6.691], [8.49, 2.088, 7.06], [3.159, 6.142, 6.035], [2.283, 10.496, 5.72], [6.686, 0.449, 9.576], [3.958, 9.042, 10.968], [1.205, 2.499, 10.256], [3.246, 4.732, 9.574], [9.384, 10.019, 6.68], [2.674, 8.983, 6.233], [4.204, 9.258, 6.811], [2.622, 1.268, 6.703], [8.585, 3.684, 6.717], [8.774, 4.814, 7.897], [2.877, 6.382, 7.623], [2.013, 1.09, 9.899], [6.706, 0.15, 6.484], [2.934, 7.616, 5.352], [1.292, 8.655, 7.065], [5.93, 8.681, 14.783], [8.154, 0.487, 7.211], [1.854, 2.555, 6.125], [10.299, 7.91, 11.248], [3.44, 0.957, 10.632], [4.536, 10.317, 13.103], [5.697, 4.156, 10.843], [9.471, 7.399, 7.283], [8.485, 5.909, 15.107], [7.084, 4.106, 6.126], [10.278, 4.906, 11.06], [8.94, 1.342, 12.369], [7.722, 2.373, 11.937], [1.933, 3.97, 12.273], [10.009, 3.853, 5.87], [5.543, 4.683, 8.273], [4.594, 5.996, 16.301], [2.863, 6.558, 11.804], [10.165, 6.441, 10.355], [5.2, 1.806, 11.961], [4.662, 0.14, 11.462], [2.164, 1.002, 8.263], [0.617, 3.504, 11.439], [2.068, 5.464, 8.686], [4.967, 6.591, 10.242], [4.979, 7.636, 12.785], [7.544, 5.207, 14.001], [8.352, 6.4, 7.916], [6.032, 5.204, 6.8], [10.206, 9.215, 9.057], [9.402, 3.383, 23.004], [1.896, 10.244, 22.385], [5.004, 9.495, 20.019], [9.974, 0.02, 18.723], [4.803, 0.749, 17.724], [3.516, 2.599, 18.776], [3.338, 8.644, 22.834], [4.152, 4.857, 13.495], [5.898, 3.912, 19.73], [6.291, 5.581, 17.789], [9.98, 8.728, 24.648], [5.961, 3.824, 21.755], [1.927, 1.649, 24.31], [3.108, 1.608, 22.647], [7.966, 0.095, 18.849], [5.037, 5.776, 21.791], [8.699, 3.367, 19.566], [4.156, 3.426, 22.8], [8.713, 1.465, 22.799], [0.409, 0.151, 20.591], [8.238, 4.892, 18.352], [6.837, 4.8, 23.544], [5.923, 0.106, 21.663], [2.483, 5.146, 20.694], [9.793, 7.078, 22.763], [7.239, 7.791, 24.575], [5.964, 6.664, 23.623], [5.879, 3.746, 16.982], [9.907, 10.219, 22.509], [1.531, 3.6, 22.51], [2.007, 8.696, 24.464], [6.772, 2.081, 22.347], [2.037, 4.753, 17.852], [0.653, 6.97, 24.224], [1.75, 6.86, 22.525], [1.844, 1.66, 20.671], [5.197, 7.478, 20.439], [10.106, 5.947, 20.248], [1.919, 5.075, 24.533], [3.663, 0.461, 19.295], [1.905, 10.132, 18.885], [0.105, 9.505, 15.907], [0.552, 8.928, 17.766], [7.665, 10.025, 17.036], [8.746, 5.288, 22.765], [7.901, 2.127, 18.19], [1.999, 3.502, 19.678], [7.3, 6.408, 16.216], [1.36, 6.975, 20.554], [3.05, 5.22, 22.824], [0.538, 3.432, 24.204], [3.229, 7.93, 20.979], [8.409, 8.587, 23.17], [9.922, 1.467, 24.492], [3.009, 6.388, 17.438], [7.945, 4.338, 21.166], [6.874, 7.002, 19.299], [7.406, 10.381, 23.168], [5.732, 2.405, 18.418], [9.943, 5.258, 24.545], [9.489, 7.695, 18.181], [5.423, 8.436, 22.386], [7.545, 6.985, 22.016], [7.927, 9.288, 20.53], [3.968, 6.811, 23.885], [4.334, 0.068, 23.072], [9.345, 1.57, 20.806], [4.508, 6.423, 18.817], [8.683, 7.452, 20.037], [4.386, 1.394, 20.998], [6.578, 1.078, 19.921], [0.714, 10.317, 24.098], [3.114, 8.632, 14.469], [1.278, 7.15, 16.53], [0.127, 8.594, 20.484], [6.345, 2.28, 14.485], [10.235, 2.417, 12.351], [1.942, 0.782, 13.349], [1.746, 5.807, 14.086], [10.312, 5.566, 17.719], [5.659, 6.178, 14.401], [3.285, 3.343, 15.797], [0.091, 3.469, 18.949], [1.896, 7.506, 18.746], [8.166, 9.276, 15.169], [8.679, 0.682, 13.83], [9.795, 2.039, 16.166], [1.007, 7.725, 14.542]]}, "structure_after_r2SCAN": {"cell_angstrom": [10.5, 10.5, 30.0], "elements": "O O Si Si Si O O O Si O O Si O O Si O Si O Si Si O O O O O Si O Si O O O O Si O Si Si O O Si O O O O Si O O O O O O Si O O Si O O O O O O Si O Si O Si Si O O O Si Si O O O O O O O Hf O O Hf O Hf O Hf Hf O Hf O Hf Hf O O Hf O O O Hf O O O O O O Hf O O Hf O O Hf O O Hf O Hf O Hf O Hf Hf Hf O Hf O Hf O O O Hf O O O O O O O O O Hf O O Hf O O O Rb O Rb O Eu Eu Rb O O Eu O Rb Eu", "tags": "1110001110011001101110100001111000000010001001111010111100111110101110002211112111212211122112112221222112211121111121111221221112121211221111121111111111111111", "positions_angstrom": [[6.256, 10.302, 10.976], [9.291, 0.07, 11.386], [4.173, 7.541, 11.364], [5.177, 0.056, 7.09], [10.236, 8.836, 7.476], [8.065, 0.122, 8.789], [9.23, 7.575, 14.627], [9.636, 5.266, 15.889], [6.299, 2.694, 11.1], [1.141, 4.42, 7.87], [4.697, 5.555, 5.91], [2.686, 5.386, 12.982], [6.611, 2.081, 9.629], [2.021, 5.082, 5.505], [1.091, 3.98, 6.303], [1.205, 10.4, 10.676], [4.626, 9.011, 13.878], [6.965, 6.523, 7.053], [10.322, 9.523, 10.615], [4.87, 5.062, 9.729], [1.033, 6.452, 9.452], [5.476, 10.496, 8.653], [8.727, 6.636, 9.547], [4.266, 1.364, 6.691], [8.49, 2.088, 7.06], [3.159, 6.142, 6.035], [2.283, 10.496, 5.72], [6.685, 0.462, 9.572], [3.977, 9.081, 10.949], [1.238, 2.548, 10.274], [3.248, 4.753, 9.58], [9.384, 10.019, 6.68], [2.674, 8.983, 6.233], [4.204, 9.258, 6.811], [2.622, 1.268, 6.703], [8.585, 3.684, 6.717], [8.774, 4.814, 7.897], [2.877, 6.382, 7.623], [2.015, 1.124, 9.902], [6.706, 0.15, 6.484], [2.934, 7.616, 5.352], [1.292, 8.655, 7.065], [5.965, 8.9, 14.768], [8.154, 0.487, 7.211], [1.854, 2.555, 6.125], [10.306, 7.944, 11.239], [3.452, 0.995, 10.602], [4.483, 10.405, 13.065], [5.716, 4.196, 10.824], [9.471, 7.399, 7.283], [8.523, 6.173, 15.163], [7.084, 4.106, 6.126], [10.288, 4.944, 11.048], [8.94, 1.41, 12.355], [7.747, 2.443, 11.873], [1.912, 4.056, 12.32], [10.009, 3.853, 5.87], [5.543, 4.683, 8.273], [4.621, 6.464, 16.434], [2.897, 6.602, 11.842], [10.17, 6.475, 10.35], [5.22, 1.853, 11.924], [4.661, 0.193, 11.44], [2.164, 1.002, 8.263], [0.63, 3.556, 11.451], [2.068, 5.464, 8.686], [4.967, 6.62, 10.248], [5.0, 7.735, 12.798], [7.608, 5.397, 14.087], [8.352, 6.4, 7.916], [6.032, 5.204, 6.8], [10.206, 9.215, 9.057], [9.465, 4.095, 22.992], [1.959, 10.955, 22.373], [5.049, 10.224, 20.047], [9.988, 0.644, 18.702], [4.752, 1.443, 17.765], [3.534, 3.284, 18.889], [3.402, 9.356, 22.822], [4.1, 4.913, 13.613], [5.946, 4.626, 19.723], [6.314, 6.139, 17.921], [10.044, 9.439, 24.637], [6.033, 4.547, 21.78], [1.99, 2.36, 24.298], [3.171, 2.319, 22.635], [7.992, 0.732, 18.843], [5.117, 6.495, 21.791], [8.714, 3.961, 19.61], [4.219, 4.137, 22.788], [8.776, 2.176, 22.788], [0.449, 0.824, 20.577], [8.248, 5.512, 18.457], [6.9, 5.511, 23.533], [5.977, 0.825, 21.691], [2.553, 5.883, 20.73], [9.856, 7.789, 22.751], [7.302, 8.502, 24.563], [6.027, 7.375, 23.612], [5.938, 4.312, 17.02], [9.97, 10.93, 22.497], [1.594, 4.311, 22.499], [2.071, 9.407, 24.452], [6.842, 2.798, 22.345], [2.103, 5.399, 18.042], [0.716, 7.682, 24.212], [1.813, 7.571, 22.513], [1.902, 2.318, 20.713], [5.272, 8.204, 20.444], [10.188, 6.659, 20.297], [1.982, 5.786, 24.521], [3.655, 1.161, 19.368], [1.913, 10.853, 18.898], [0.171, 9.97, 15.906], [0.584, 9.55, 17.79], [7.618, 10.587, 17.077], [8.809, 5.999, 22.753], [7.944, 2.741, 18.2], [2.023, 4.2, 19.809], [7.366, 6.795, 16.24], [1.453, 7.694, 20.546], [3.113, 5.932, 22.813], [0.602, 4.144, 24.193], [3.3, 8.643, 20.981], [8.472, 9.298, 23.158], [9.986, 2.178, 24.48], [3.065, 7.001, 17.509], [7.999, 5.033, 21.174], [6.932, 7.673, 19.309], [7.469, 11.092, 23.156], [5.747, 3.046, 18.493], [10.006, 5.969, 24.533], [9.521, 8.334, 18.185], [5.486, 9.147, 22.375], [7.607, 7.69, 22.022], [8.002, 9.948, 20.524], [4.032, 7.522, 23.873], [4.397, 0.78, 23.06], [9.398, 2.239, 20.808], [4.556, 7.115, 18.879], [8.742, 8.112, 20.049], [4.465, 2.128, 21.014], [6.652, 1.764, 19.946], [0.778, 11.028, 24.086], [3.181, 8.742, 14.52], [1.307, 7.594, 16.57], [0.2, 9.281, 20.458], [6.271, 2.462, 14.546], [10.242, 2.473, 12.35], [2.012, 1.031, 13.485], [1.7, 5.943, 14.115], [10.353, 6.135, 17.761], [5.652, 6.295, 14.495], [3.152, 3.745, 16.074], [0.118, 4.114, 19.084], [1.984, 8.252, 18.729], [8.156, 9.51, 15.295], [8.63, 0.814, 13.822], [9.7, 2.475, 16.052], [1.03, 7.962, 14.5]]}, "run_times": ["melt and quench of 2 cells with the learned potential PET-MAD, 64 runs (160 atoms): 1,997 to 6,272 s each on 4 vCPUs (AMD EPYC, Intel Xeon).", "r²SCAN relaxation in VASP, 124 runs (160 atoms): 859 to 5,820 s each on 16 vCPUs (AMD EPYC, Intel Xeon).", "HSE06 single point in VASP, 4 runs (160 atoms): 1,174 to 1,704 s each on 16 vCPUs (AMD EPYC).", "r²SCAN relaxation in VASP, with no result as it passed its time limit: 24,004 s on 16 vCPUs (AMD EPYC)."]}